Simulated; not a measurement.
{"formula": "La2MgIr4Sb3", "space_group": "P-4m2", "property": "optical response and colour of a metal", "method": {"name": "r²SCAN", "program": "dft", "known_error": "In our tests on 21 metals, its reflectance near 633 nm missed the measured one by 4 percentage points in the median, but by 19 to 28 in copper, TiN and AuAl₂, and in an earlier test by 38 in VN."}, "notes": ["The spectrum is that of independent particles, without local fields or spin–orbit coupling. The free electrons' damping isn't calculated, but taken as 0.1 eV. The transitions between bands are smeared by 0.1 eV, and their lifetimes, which would smooth peaks and dips, are left out.", "A reflectance is a flat surface's at normal incidence, and the colour is that of its mirror reflection in daylight. They and ε are means over polarisations. The film is free-standing and has that mean ε, and the sunlight is AM1.5G. The sphere is far smaller than the wavelength, and a value for a range is a mean over photon energy.", "r²SCAN misplaces the f levels of La, so the transitions from or to them are unreliable.", "The lowest plasmon is taken as the first energy at which ε₁ rises through zero with an ε₂ under 2, or under 5 if that zero is sharp. The strongest peak of energy loss can lie far higher. Over 8 eV ε₁ often grazes zero, so the plasmon can be many eV wide, and another zero could have counted. Its energy hasn't been tested against measurement."], "structure": {"cell": {"a": 4.346, "c": 11.242}, "sites": [["La", "2g", 0, 0.5, 0.246], ["Mg", "1a", 0, 0, 0], ["Ir", "1c", 0.5, 0.5, 0.5], ["Ir", "1d", 0, 0, 0.5], ["Ir", "2g", 0, 0.5, 0.8616], ["Sb", "1b", 0.5, 0.5, 0], ["Sb", "2g", 0, 0.5, 0.6334]], "relaxed_in": "r²SCAN", "starting_structure": "a calculated one from the Alexandria database"}, "values": {"unscreened_plasma_energy_of_free_electrons_eV": 3.02, "least_unscreened_plasma_energy_over_polarisations_eV": 2.66, "polarisation_of_plasmon_and_onset": "across c", "lowest_plasmon_eV": 15.82, "interband_onset_eV": null, "reflectance_percent": {"450 nm": 45, "550 nm": 46, "633 nm": 47, "650 nm": 46}, "permittivity_at_633_nm": {"ε1": 5.5, "ε2": 17}, "interband_ε2": {"0.5 eV": 43, "0.75 eV": 34, "1 eV": 27, "1.25 eV": 20, "1.5 eV": 16, "2 eV": 16, "3 eV": 12, "5 eV": 8.2}, "colour_CIELAB": {"L*": 73, "a*": 0, "b*": 1, "C*": 1}, "sunlight_absorbed_by_an_opaque_piece_percent": 50, "daylight_through_a_10_nm_film_percent": 28, "width_of_hyperbolic_range_eV": 0.0, "absorption_of_a_small_sphere_in_water_um2_per_um3": {"400 to 700 nm": 15, "700 to 1350 nm": 6.6}, "mean_interband_ε2_from_800_to_2500_nm": 27}, "ground_state": {"method": "r²SCAN", "program": "dft", "energy_above_hull_meV_per_atom": 39, "magnetic_order": "none"}, "notes_on_the_results": {"notes": ["The free electrons' plasma energy is 3.02 eV (3.2 across c and 2.7 along c). The plasmon is given for light polarised across c, where the crystal conducts best. That polarisation's ε₁ first rises through zero at 0.97 eV, but with an ε₂ of 19 that is too damped to count as a plasmon. The lowest zero that is sharp, or has little loss, is the plasmon at 15.82 eV.", "For light polarised across c, the ε₂ of the transitions between bands is already over 1 at 0.3 eV, the lowest energy that is looked at, so no onset is given. A clear window, in which it stays under 1 just above the plasmon, is looked for only where the plasmon lies under 5 eV.", "At 633 nm, depending on the polarisation, it reflects 45% across c and 49% along c, a contrast of 4 points.", "The absorption of a small sphere of it in water has no strong, clear peak between 0.5 and 5 eV, but rises to 50 μm² per μm³ by 5 eV. The sphere's plasmon needs ε₁ near −3.5 and a small ε₂.", "From 4.69 eV to 5.79 eV, ε₁ is negative for one polarisation and positive for another, and that is the widest of several such stretches. But to count as hyperbolic it has to be larger in size than ε₂ in both, and no such range is 0.05 eV wide. Within that stretch it comes nearest at 5.60 eV, where ε is 1.1 + 7.1i across c and −0.86 + 7.0i along c."]}, "run_times": {"this_property": ["r²SCAN single point with independent-particle optics (10 atoms, 294 k-points, 147-point k-mesh for the optics, 180 bands, k·p interpolation between the k-points): 2.5 min on 4 vCPUs (AMD EPYC)."]}}